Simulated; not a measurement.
{"formula": "YBiF6", "space_group": "Fm-3m", "property": "surface energy and band edges", "of": {"face": "(1 1 0)", "termination": "half a plane of F, with YBiF2 at 1.57 Å beneath it as cut"}, "method": {"name": "r²SCAN on a slab", "program": "dft"}, "notes": ["The cut leaves half of one plane on each side, and a face that ends in a whole plane can have very different values.", "The cut breaks 3.6 Bi–F (2.27 Å) and 3.6 Y–F (2.18 Å) bonds per nm², for the two new faces together.", "The slab is bare and stoichiometric. A learned potential (PET-OMat) chose its cut and starting positions, from which r²SCAN relaxed it, with its middle held.", "The values leave out spin–orbit coupling.", "The remaining notes are on the crystal's structure and ground state.", "Without spin–orbit coupling, the gap in r²SCAN of a compound of Pb, Bi or Po can be far wider than the real one, as it is in PbTe and Bi₂Te₃.", "With spin–orbit coupling a gap in r²SCAN is usually too narrow, so it needn't be nearer the real one than the gap without."], "caution": "Some of these results are doubtful; see the notes after them.", "values": {"surface_energy_J_per_m2": null, "ionisation_energy_eV": null, "electron_affinity_eV": null}, "structure": {"cell": {"a": 8.882}, "sites": [["Y", "4a", 0, 0, 0], ["Bi", "4b", 0.5, 0.5, 0.5], ["F", "24e", 0.245, 0, 0]], "relaxed_in": "r²SCAN", "starting_structure": "a calculated one from the Alexandria database", "slab": {"atoms": 48, "thickness_A": 18.8, "surface_cell": {"a": 6.28, "b": 8.88, "gamma": 90.0}}}, "ground_state": {"method": "r²SCAN", "program": "dft", "energy_above_hull_meV_per_atom": 117, "magnetic_order": "none"}, "notes_on_the_results": {"notes": ["More than 3.5 Å below the face, neighbouring atoms move 0.5 Å against each other as the slab relaxes, so it may no longer be a piece of this crystal. So its figures are unreliable, and none is given as a value.", "The remaining notes are on the crystal's structure and ground state.", "The crystal's relaxation began in space group R-3 with 8 atoms in the primitive cell, and ended within 0.03 Å of the higher symmetry of space group Fm-3m."], "on_the_method": {"known_error": "None applies, since it gives no value."}}, "run_times": {"this_property": ["The learned potential PET-OMat, first guess at the structure, which DFT may not use (8 atoms): 8 s on 4 vCPUs (Intel Xeon).", "The learned potential PET-OMat, screening and relaxations of candidate slabs, 3 runs (at most 128 atoms): from 73 s (1 face) to 5.5 min (8 faces) on 16 vCPUs (Intel Xeon), summing to 7.9 min.", "r²SCAN relaxation in a fixed cell, 5 runs (cell with vacuum): from 14 s (24 atoms, 9 k-points, 6 steps) to 33 s (48 atoms, 6 k-points, 11 steps) on 16 vCPUs (AMD EPYC), summing to 2.0 min.", "r²SCAN single point, 5 runs (cell with vacuum): from 11 s (24 atoms, 16 k-points) to 24 s (48 atoms, 8 k-points) on 16 vCPUs (AMD EPYC), summing to 88 s.", "r²SCAN single point, 4 runs: from 6 s (8 atoms, 96 k-points) to 8 s (16 atoms, 40 k-points) on 4 vCPUs (AMD EPYC), summing to 28 s.", "r²SCAN single point with band energies, 2 runs (bands at 20 k-points, cell with vacuum): 42 s (48 atoms, 12 k-points) and 45 s (40 atoms, 16 k-points) on 16 vCPUs (AMD EPYC).", "r²SCAN single point with band energies, 2 runs (8 atoms, bands at 1 k-point): 3 s (3×3×3 k-mesh) and 3 s (50 k-points) on 4 vCPUs (AMD EPYC).", "HSE06 single point with band energies (8 atoms, 3×3×3 k-mesh, bands at 3 k-points): 9 s on 16 vCPUs (AMD EPYC).", "HSE06 single point (24 atoms, 4 k-points, cell with vacuum): 15 s on 16 vCPUs (AMD EPYC).", "Together these used 3.6 vCPU-hours.", "These runs were for 3 cuts of its faces together."]}}